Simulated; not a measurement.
{"formula": "CsCuUS3", "space_group": "Cmcm", "property": "orbital make-up of the electronic states", "method": {"name": "r²SCAN+rVV10, with Löwdin's projections of the states", "program": "our DFT code", "known_error": "In our tests on 61 crystals, our DFT code and VASP agreed within 0.05 eV on a centre and 1 point on a share nine times in ten, but another choice of orbitals often changes a share by 10 to 60% of itself, and typically moves a centre by 0.1 eV, or by 0.3 for an early metal's d and 0.7 for a metal's p."}, "notes": ["Our DFT code projects the states on free atoms' orbitals, made orthogonal by Löwdin's method, and our own script averages over energy, so counts and shares are approximate.", "The remaining notes are on the crystal's structure and ground state.", "A partly filled 5f shell has several states in r²SCAN, and a calculation can end in one that is up to 0.1 eV per atom above the lowest, with another gap and another ranking of the magnetic orders.", "The ground state's moments on uranium are the spins alone, without the orbital moments that spin–orbit coupling brings. The real moments on uranium, and their order, may be quite different, or they may vanish.", "r²SCAN puts the filled 5f levels of uranium too high and the empty ones too low, so the real gap may be much wider than r²SCAN's.", "r²SCAN+rVV10 can choose the wrong magnetic order, or give one to a crystal that really has none."], "caution": "The crystal's structure or ground state is in some doubt; see the notes after the results.", "values": {"filled_shells": null, "shares_of_the_band_edges_percent": null}, "structure": {"cell": {"a": 3.979, "b": 15.177, "c": 10.36}, "sites": [["Cs", "4c", 0, 0.2606, 0.25], ["Cu", "4c", 0, 0.5364, 0.25], ["U", "4a", 0, 0, 0], ["S", "4c", 0, 0.9495, 0.25], ["S", "8f", 0, 0.3843, 0.5613]], "relaxed_in": "r²SCAN+rVV10", "starting_structure": "a measured one from the Crystallography Open Database"}, "ground_state": {"method": "r²SCAN+rVV10", "program": "our DFT code", "energy_above_hull_meV_per_atom": 0, "magnetic_order": "ferromagnetic", "kind_of_order_is_decided_in_this_method": false}, "notes_on_the_results": {"notes": ["A run for this analysis departs from the ground state's: the bands overlap by at least 0.60 eV where they had a gap of 0.44, though this report still divides filled states from empty ones at the valence-band top. So one of the two isn't converged, or they are in different states. For that reason its figures, which follow, don't count as the crystal's values. Filled states per atom, of the shells that this analysis covers, with their centre, and in brackets their mean energies around the 10% and the 90% mark: Cs 5p, 6.0 electrons at −9.44 eV (−9.85 to −8.95); Cu 3d, 9.7 electrons at −3.12 eV (−4.65 to −1.87); U 6d, 2.5 electrons at −5.67 eV (−13.73 to −2.35); U 5f, 3.4 electrons at −1.17 eV (−3.41 to −0.27); S 3p, 4.7 electrons at −3.92 eV (−5.49 to −2.06). Energies are from the valence-band top, and states are counted down to −12 eV, or −17 for Cs 5p, U 6d and S 3p. A shell may have gaps between its marks, and a little weight in a distant band can pull either one far out. The d shell of U is wide enough to take in part of its neighbours' states, so its count can be too high. In reality the 5f states of U are much changed by spin–orbit coupling and by correlation, which are left out, so their figures are only a rough guide.", "A run for this analysis departs from the ground state's: the bands overlap by at least 0.60 eV where they had a gap of 0.44, though this report still divides filled states from empty ones at the valence-band top. So one of the two isn't converged, or they are in different states. For that reason its figures, which follow, don't count as the crystal's values. States within 0.3 eV of the valence-band top: 78% U 5f, 12% S 3p, 5% U 6d and 3% Cu 3d. The highest filled state itself is 88% U 5f, 10% S 3p and 1% Cu 3d. The d shell of U is wide enough to take in part of its neighbours' states, so its share can be too high. States within 0.3 eV of the conduction-band bottom: 72% U 5f, 16% S 3p, 5% U 6d, 2% Cu 3d and 4% in other orbitals. The lowest empty state itself is 89% U 5f, 6% S 3p, 2% Cu 3d and 3% in other orbitals. The analysis covers only Cu 3d, U 6d, U 5f and S 3p, so any other shell, such as the s of Cs, Cu and U, counts among the other orbitals, however large its part. The other spin's edge lies 0.84 eV below the top and 0.87 eV above the bottom. The top and the bottom have the same spin. In reality the 5f states of U are much changed by spin–orbit coupling and by correlation, which are left out, so their figures are only a rough guide.", "The remaining notes are on the crystal's structure and ground state.", "The magnetic order is undecided, since the states that were compared may fill their orbitals differently."]}, "run_times": {"this_property": ["Our DFT code, r²SCAN+rVV10 single point with density of states, 2 runs (12 atoms, 1,350-point k-mesh for the density of states, spin-polarised): 1.9 min (192 k-points) and 3.9 min (484 k-points) on 16 vCPUs (AMD EPYC)."]}}